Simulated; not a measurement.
{"formula": "RbAg2MnBr6", "space_group": "P1", "property": "orbital make-up of the electronic states", "method": {"name": "r²SCAN+U+rVV10 (U = 1.7 eV on Mn), with Löwdin's projections of the states", "program": "our DFT code", "known_error": "In our tests on eleven compounds of Cr to Ni, VASP's U, which acts on other orbitals than our DFT code's, gave the d states 1 to 9 points more of the valence edge, in one made the lowest empty state another band's, and moved the d states' centre up by up to 0.4 eV and the anion's p down by up to 0.6 in the five where those were compared, while another choice of orbitals often changes a share by 10 to 60% of itself."}, "notes": ["Our DFT code projects the states on free atoms' orbitals, made orthogonal by Löwdin's method, and our own script averages over energy, so counts and shares are approximate.", "A shell's centre is the mean energy of the middle 80% of its filled states, over all its element's atoms, and its marks are the means around their 10% and 90% points. Its count includes its share of the bonds, so a formally empty shell has one too.", "Energies are from the Fermi level, and states are counted down to −12 eV, or −17 for Rb 4p and Br 4p. A shell may have gaps between its marks, so its centre is a mean and needn't be a level. Weight in a distant band can pull a mark far out, and the centre too.", "The U lowers the filled states of the shell that it acts on and raises the empty ones, so these figures depend on its size.", "Densities of states are of both spins, and are converged to about 5%, except beside narrow peaks and in dips. Those at the Fermi level are averaged over about 0.1 eV, so beside a steep edge they take in its tail.", "The empty d shell of Rb isn't projected on, though those of Ca, Sr and Ba are. So the other atoms' figures take in part of that weight, and can read up to about a fifth higher than they would beside one of those three.", "The rest of the states lies in shells that aren't named, such as most elements' outer s, or in no orbital, as between the atoms. Most metals' empty p shells aren't projected on, so their neighbours' counts and shares take in part of that weight.", "These states are calculated without spin–orbit coupling, which would split Br 4p and Rb 4p.", "The remaining notes are on the crystal's structure and ground state.", "r²SCAN+U+rVV10 can choose the wrong magnetic order, or give one to a crystal that really has none."], "caution": "The crystal's structure or ground state is in some doubt; see the notes after the results.", "values": {"filled_shells": {"Rb 4p": {"electrons_per_atom": 6.0, "centre_eV": -9.95, "lower_mark_eV": -10.0, "upper_mark_eV": -9.9}, "Ag 4d": {"electrons_per_atom": 9.8, "centre_eV": -3.09, "lower_mark_eV": -4.3, "upper_mark_eV": -1.4}, "Mn 3d": {"electrons_per_atom": 5.2, "centre_eV": -3.67, "lower_mark_eV": -4.5, "upper_mark_eV": -1.6}, "Br 4p": {"electrons_per_atom": 5.5, "centre_eV": -2.33, "lower_mark_eV": -4.4, "upper_mark_eV": -0.8}}, "states_at_the_fermi_level_per_eV_per_atom": 0.3, "mean_states_per_eV_per_atom_in_ranges_from_the_fermi_level": {"−1.5 to 0 eV": 0.88, "−0.3 to 0 eV": 0.33, "0 to 0.3 eV": 0.24, "0 to 1.5 eV": 0.067}, "shares_at_the_fermi_level_percent": {"Br 4p": 67, "Ag 4d": 29, "Mn 3d": 2, "the rest": 3}, "states_at_the_fermi_level_per_eV_per_atom_of_its_element": {"Ag 4d": 0.44, "Mn 3d": 0.047, "Br 4p": 0.34}}, "structure": {"cell": {"a": 7.389, "b": 7.117, "c": 7.157, "alpha": 67.9, "beta": 69.72, "gamma": 60.38}, "sites": [["Rb", "1a", 0, 0, 0], ["Ag", "1a", 0.264, 1.201, 0.3043], ["Ag", "1a", 0.6965, 0.7381, 0.7885], ["Mn", "1a", 0.6904, 0.458, 0.3996], ["Br", "1a", -0.0206, 0.4284, 0.5861], ["Br", "1a", 0.428, 0.7902, 0.5729], ["Br", "1a", 0.4649, 1.0723, 0.9598], ["Br", "1a", 0.4533, 0.4929, 0.182], ["Br", "1a", 0.9604, 0.5302, 0.0583], ["Br", "1a", 0.8789, 1.0308, 0.4895]], "relaxed_in": "r²SCAN+U+rVV10 (U = 1.7 eV on Mn)", "starting_structure": "a calculated one from the Alexandria database"}, "ground_state": {"method": "r²SCAN+U+rVV10", "program": "our DFT code", "energy_above_hull_meV_per_atom": 67, "magnetic_order": "ferromagnetic", "kind_of_order_is_decided_in_this_method": false}, "notes_on_the_results": {"notes": ["Within 1.5 eV of the Fermi level the density of states, per eV and atom and averaged over about 0.1 eV, is highest (1.54) at −1.25 eV. Within 1.5 eV of the Fermi level it is lowest (0.000) at the upper end of that range.", "The remaining notes are on the crystal's structure and ground state.", "The crystal's relaxation moved far from the starting structure.", "The magnetic order is undecided, since the lowest states are too close to rank with confidence.", "The electrons with a U may settle in several states, and this is the lowest that a search found in this cell.", "The crystal comes out as a metal with its U, which suits insulators: a U favours moments, and an order of charges or orbitals that would open a gap can be missed."]}, "run_times": {"this_property": ["Our DFT code, r²SCAN+U+rVV10 single point with density of states (10 atoms, 6×6×6 k-mesh, 1,320-point k-mesh for the density of states, spin-polarised): 9.4 min on 16 vCPUs (Intel Xeon)."]}}